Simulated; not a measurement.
{"material": "amorphous SiO₂/largely crystalline HfO₂ with an oxide layer of 50% B and 50% Mo", "family": "dipole layers between amorphous silica and largely crystalline hafnia", "design": {"dopant": "Mo", "codopant": "B", "share": 50}, "added_cations_1e14_per_cm2": {"B": 3.63, "Mo": 3.63}, "method": "Learned potentials made this structure. NEP89 quenched the two films, and PET-MAD relaxed them, and then, with every mass set to 25 u, melted the middle of the stack at 5000 K, held it at 3200 K for 4.5 ps, cooled it to 1400 K in 9 ps and then to 100 K, and relaxed it. r²SCAN at 500 eV (PAW, Γ point, dipole correction) then relaxed it for up to 12 steps, towards 0.12 eV/Å. Atoms tagged 0 stayed where the potentials put them, and those tagged 2 moved as one body. The undoped stacks' and crystalline oxides' values were calculated beforehand in the DFT code, with the same PAW files. A threshold shift is the vacuum step of a blank, which is the same stack with a layer of HfO₂, less this stack's.", "check_against_measurements": "This method missed its check: for six elements, differences between mean shifts were 0.32 V off, where 0.25 was allowed and predicting no change gives 0.44. That supports a large change's direction, and not its size. The other quantities are unchecked. No measured shift was compared for B. No measured shift was compared for Mo.", "limits": "There is no silicon channel, gate metal or fixed charge, and the layer was put at the interface by hand. The potentials have no explicit long-range electrostatics. PET-MAD's energies favour large dipoles more than r²SCAN's do, so it probably exaggerates differences between layers. The slab's free faces can set its gap. The melt's height is fixed by an assumed volume for each oxide, which the added thickness mostly repeats.", "note": "This is one small glass. Its step scatters from glass to glass by 0.6 to 1.2 V, depending on the layer, so only the mean of many is a prediction. A state's shares are as the DFT code divides it among the atoms, and another division would give other shares.", "zero_of_the_shifts": "The blank only adds HfO₂ to HfO₂, which should shift nothing, yet its vacuum step lies 0.26 ± 0.05 V from that of the stack with no layer, for an unknown cause. So the zero of these shifts is unsure by about that much, and those from the blank were mostly more negative than the measured ones. This layer's mean shift is negative from the blank and positive from the stack with no layer, so the calculation doesn't show which way it moves a threshold.", "threshold_shift_of_all_cells_V": {"mean": -0.224, "standard_error": 0.072, "cells": 122, "mean_from_the_stack_with_no_layer": 0.048}, "r2SCAN": {"vacuum_step_hafnia_less_silica_eV": -1.888, "slab_gap_eV": 2.81, "highest_filled_state_shares": {"Si": 0.04, "O": 0.96, "Hf": 0.0, "Mo": 0.0, "B": 0.0}, "lowest_empty_state_shares": {"Si": 0.01, "O": 0.38, "Hf": 0.03, "Mo": 0.56, "B": 0.02}, "threshold_shift_V": 0.348, "largest_force_left_eV_per_angstrom": 0.558, "dopants": {"B": {"effective_coordination_number": 2.95, "oxygen_bond_angstrom": 1.366, "share_of_its_oxygens_on_Si": 0.2, "share_of_its_oxygens_on_Hf": 0.2}, "Mo": {"effective_coordination_number": 4.38, "oxygen_bond_angstrom": 1.807, "share_of_its_oxygens_on_Si": 0.11, "share_of_its_oxygens_on_Hf": 0.63}}, "Si_O_Si_bridges": 44, "oxygens_on_one_Si": 8, "O_O_bonds": 0}, "structure_from_the_learned_potentials": {"cell_angstrom": [10.5, 10.5, 30.0], "elements": "Si O Si O O O O Si Si Si O Si Si O O O O O Si O O O Si Si O O Si O O Si Si O Si O O O O O Si O O Si O O O O O Si Si O O O O Si Si O O O O O O Si Si O O O O Si O Si O O O Hf Hf O Hf Hf O Hf Hf O O O O O O O O O Hf Hf Hf O O O O O O O Hf Hf Hf Hf O O O O Hf O O O Hf O O Hf O O O O O Hf O O O O O Hf O O O O Hf O Hf Hf Hf Hf O O O O O Hf O O Mo O O O O B O O O O O Mo O O O Mo O O Mo B B B O O", "tags": "11111001000011011001110101010110000100111000010100101100000111001011101122211121121121111122211112121112121211111212221211212212111211111211122111111111111111111111111111", "positions_angstrom": [[6.382, 6.882, 9.69], [7.989, 9.518, 12.05], [1.791, 4.272, 10.636], [3.438, 1.267, 12.296], [7.236, 0.391, 9.846], [4.228, 0.771, 6.044], [3.615, 0.023, 8.398], [10.032, 5.884, 10.005], [8.544, 1.323, 6.16], [1.654, 8.799, 6.664], [7.317, 7.693, 6.141], [6.32, 3.353, 6.196], [8.64, 3.47, 10.538], [7.226, 2.991, 10.018], [10.498, 6.438, 8.585], [6.694, 5.991, 11.036], [9.156, 4.615, 9.526], [3.289, 8.769, 6.495], [4.272, 9.977, 7.013], [6.707, 8.393, 10.061], [0.326, 0.697, 12.256], [3.739, 0.89, 17.817], [1.027, 1.058, 5.875], [5.84, 2.947, 9.228], [3.034, 5.487, 8.061], [4.796, 1.962, 9.997], [7.544, 6.204, 6.784], [9.134, 6.777, 11.076], [8.376, 9.32, 8.024], [4.856, 1.276, 11.472], [5.966, 2.576, 13.845], [3.107, 3.1, 7.17], [0.102, 6.146, 7.005], [7.594, 2.522, 5.611], [7.888, 10.376, 5.744], [9.725, 2.286, 10.542], [9.104, 5.886, 6.477], [1.35, 9.315, 8.206], [3.297, 2.047, 13.729], [9.72, 10.181, 9.948], [0.771, 5.477, 10.95], [2.081, 4.222, 7.705], [1.308, 1.248, 7.481], [0.946, 4.78, 6.698], [2.177, 1.953, 5.097], [1.493, 3.011, 11.585], [8.712, 1.345, 7.804], [6.839, 9.733, 10.939], [7.343, 9.203, 6.744], [6.665, 4.953, 6.203], [5.911, 2.236, 12.273], [1.139, 9.95, 5.617], [5.403, 10.252, 11.481], [4.029, 5.457, 9.339], [8.544, 0.18, 8.928], [5.803, 9.532, 7.136], [6.145, 2.661, 7.674], [0.892, 7.412, 6.356], [7.179, 6.339, 8.362], [8.487, 4.286, 11.96], [1.476, 3.729, 9.125], [0.671, 1.699, 11.06], [2.012, 0.276, 8.592], [4.918, 3.121, 5.359], [3.254, 4.95, 10.683], [10.025, 1.533, 5.515], [1.651, 0.921, 10.008], [8.028, 5.856, 11.947], [5.223, 4.419, 9.151], [3.613, 2.255, 5.87], [4.768, 6.873, 9.476], [9.234, 2.989, 16.233], [2.054, 9.631, 23.054], [9.06, 7.959, 24.184], [0.321, 5.523, 22.576], [10.265, 8.146, 16.508], [9.077, 2.633, 21.979], [9.987, 9.494, 11.793], [9.07, 4.533, 23.082], [2.179, 1.561, 16.753], [5.601, 7.653, 20.377], [7.311, 6.714, 24.312], [4.724, 1.726, 14.484], [7.29, 1.047, 21.7], [5.558, 1.567, 23.759], [3.241, 3.308, 17.23], [0.222, 6.33, 20.669], [7.435, 2.136, 14.369], [2.054, 1.665, 20.1], [5.507, 1.695, 19.736], [3.801, 0.232, 23.591], [7.302, 0.231, 23.603], [5.558, 7.968, 24.178], [2.262, 9.505, 19.611], [1.654, 6.709, 18.474], [1.756, 10.047, 16.056], [5.597, 6.997, 18.39], [3.813, 9.154, 24.894], [1.763, 7.706, 14.24], [9.061, 1.563, 23.774], [0.424, 0.304, 19.888], [5.042, 2.689, 17.955], [3.675, 0.415, 19.798], [3.821, 5.526, 22.574], [3.871, 3.6, 21.588], [2.06, 1.567, 23.756], [7.224, 6.235, 20.522], [2.049, 7.06, 22.378], [7.084, 0.141, 19.703], [3.907, 1.056, 21.767], [3.455, 7.873, 12.607], [8.531, 7.347, 18.485], [2.082, 2.639, 21.966], [5.571, 4.54, 23.071], [10.15, 9.421, 14.038], [0.3, 0.229, 23.601], [5.551, 7.06, 22.372], [3.81, 6.712, 24.315], [7.914, 6.308, 13.502], [0.306, 9.149, 24.903], [5.25, 7.146, 16.036], [8.44, 9.024, 17.35], [7.3, 9.152, 24.903], [3.768, 6.763, 20.634], [2.07, 4.537, 23.073], [0.311, 6.708, 24.321], [7.327, 3.601, 21.545], [7.326, 5.524, 22.574], [0.332, 3.598, 21.604], [9.464, 1.896, 20.046], [5.898, 4.291, 18.578], [5.56, 9.632, 23.042], [7.369, 5.58, 18.479], [0.219, 8.893, 20.758], [9.728, 2.904, 18.323], [9.083, 7.794, 20.426], [5.599, 2.609, 21.974], [2.057, 7.963, 24.183], [3.777, 5.848, 17.263], [9.14, 9.9, 19.064], [0.336, 0.994, 21.804], [9.064, 7.056, 22.376], [9.054, 9.627, 23.057], [1.834, 7.578, 20.353], [7.386, 8.856, 20.714], [2.506, 4.454, 19.643], [2.248, 5.037, 18.087], [5.608, 4.196, 14.042], [3.871, 5.847, 13.689], [5.152, 9.571, 20.042], [0.586, 1.296, 17.932], [4.846, 6.674, 17.261], [8.911, 4.536, 18.935], [6.774, 9.819, 17.917], [7.661, 8.314, 15.439], [5.605, 7.442, 13.575], [1.157, 8.326, 11.993], [0.753, 8.85, 15.24], [3.346, 3.65, 13.446], [2.123, 1.762, 14.77], [7.971, 1.784, 18.064], [7.964, 1.777, 16.157], [6.166, 2.214, 16.463], [8.756, 0.196, 16.048], [6.819, 6.887, 14.968], [4.295, 4.569, 13.732], [2.114, 7.957, 12.837], [4.325, 7.066, 13.299], [7.346, 5.755, 16.271], [0.818, 4.13, 17.484]]}, "structure_after_r2SCAN": {"cell_angstrom": [10.5, 10.5, 30.0], "elements": "Si O Si O O O O Si Si Si O Si Si O O O O O Si O O O Si Si O O Si O O Si Si O Si O O O O O Si O O Si O O O O O Si Si O O O O Si Si O O O O O O Si Si O O O O Si O Si O O O Hf Hf O Hf Hf O Hf Hf O O O O O O O O O Hf Hf Hf O O O O O O O Hf Hf Hf Hf O O O O Hf O O O Hf O O Hf O O O O O Hf O O O O O Hf O O O O Hf O Hf Hf Hf Hf O O O O O Hf O O Mo O O O O B O O O O O Mo O O O Mo O O Mo B B B O O", "tags": "11111001000011011001110101010110000100111000010100101100000111001011101122211121121121111122211112121112121211111212221211212212111211111211122111111111111111111111111111", "positions_angstrom": [[6.37, 6.909, 9.677], [7.993, 9.543, 12.062], [1.78, 4.299, 10.628], [3.399, 1.308, 12.347], [7.237, 0.393, 9.844], [4.228, 0.771, 6.044], [3.615, 0.023, 8.398], [10.009, 5.876, 9.987], [8.544, 1.323, 6.16], [1.654, 8.799, 6.664], [7.317, 7.693, 6.141], [6.32, 3.353, 6.196], [8.631, 3.46, 10.5], [7.207, 2.97, 10.026], [10.498, 6.438, 8.585], [6.666, 5.991, 11.01], [9.138, 4.608, 9.489], [3.289, 8.769, 6.495], [4.272, 9.977, 7.013], [6.662, 8.418, 10.098], [0.316, 0.756, 12.253], [3.797, 0.936, 17.703], [1.027, 1.058, 5.875], [5.822, 2.945, 9.228], [3.034, 5.487, 8.061], [4.78, 1.97, 10.017], [7.544, 6.204, 6.784], [9.102, 6.772, 11.04], [8.376, 9.32, 8.024], [4.828, 1.355, 11.527], [5.902, 2.714, 13.934], [3.107, 3.1, 7.17], [0.102, 6.146, 7.005], [7.594, 2.522, 5.611], [7.888, 10.376, 5.744], [9.728, 2.293, 10.498], [9.104, 5.886, 6.477], [1.35, 9.315, 8.206], [3.248, 2.154, 13.739], [9.726, 10.197, 9.95], [0.732, 5.475, 10.951], [2.081, 4.222, 7.705], [1.308, 1.248, 7.481], [0.946, 4.78, 6.698], [2.177, 1.953, 5.097], [1.484, 3.037, 11.573], [8.712, 1.345, 7.804], [6.829, 9.769, 10.963], [7.343, 9.203, 6.744], [6.665, 4.953, 6.203], [5.759, 2.42, 12.336], [1.139, 9.95, 5.617], [5.445, 10.358, 11.57], [4.028, 5.469, 9.335], [8.544, 0.18, 8.928], [5.803, 9.532, 7.136], [6.145, 2.661, 7.674], [0.892, 7.412, 6.356], [7.179, 6.339, 8.362], [8.484, 4.275, 11.92], [1.472, 3.74, 9.122], [0.672, 1.729, 11.035], [2.012, 0.276, 8.592], [4.918, 3.121, 5.359], [3.236, 4.988, 10.676], [10.025, 1.533, 5.515], [1.657, 0.928, 10.009], [8.011, 5.833, 11.888], [5.211, 4.42, 9.158], [3.613, 2.255, 5.87], [4.761, 6.889, 9.447], [9.454, 2.825, 16.026], [2.07, 9.483, 22.911], [9.076, 7.812, 24.042], [0.337, 5.375, 22.433], [10.38, 8.386, 16.601], [9.091, 2.489, 21.849], [9.979, 9.559, 11.808], [9.086, 4.386, 22.939], [2.162, 1.755, 16.767], [5.622, 7.534, 20.255], [7.327, 6.567, 24.17], [4.652, 1.842, 14.546], [7.321, 0.917, 21.593], [5.574, 1.42, 23.616], [3.499, 3.348, 17.233], [0.234, 6.193, 20.532], [7.467, 2.19, 14.128], [2.064, 1.558, 19.935], [5.578, 1.569, 19.642], [3.817, 0.084, 23.449], [7.318, 0.084, 23.46], [5.574, 7.82, 24.035], [2.3, 9.383, 19.483], [1.592, 6.487, 18.308], [1.903, 10.216, 15.93], [5.683, 6.918, 18.276], [3.829, 9.006, 24.752], [1.777, 7.806, 14.243], [9.077, 1.416, 23.632], [0.437, 0.153, 19.732], [5.32, 2.565, 17.78], [3.704, 0.323, 19.62], [3.837, 5.379, 22.432], [3.888, 3.456, 21.456], [2.076, 1.42, 23.614], [7.283, 6.101, 20.388], [2.065, 6.913, 22.235], [7.09, -0.024, 19.661], [3.898, 0.911, 21.626], [3.458, 8.052, 12.615], [8.508, 7.272, 18.336], [2.101, 2.488, 21.82], [5.587, 4.392, 22.929], [10.212, 9.575, 14.08], [0.316, 0.082, 23.459], [5.567, 6.912, 22.229], [3.826, 6.565, 24.172], [7.892, 6.253, 13.452], [0.322, 9.002, 24.76], [5.209, 7.088, 15.945], [8.405, 8.989, 17.225], [7.316, 9.005, 24.76], [3.782, 6.668, 20.477], [2.086, 4.39, 22.93], [0.327, 6.561, 24.178], [7.345, 3.463, 21.414], [7.342, 5.376, 22.431], [0.346, 3.449, 21.467], [9.395, 1.768, 19.895], [5.94, 4.18, 18.602], [5.576, 9.485, 22.9], [7.401, 5.463, 18.331], [0.236, 8.737, 20.57], [9.693, 2.726, 18.176], [9.083, 7.645, 20.28], [5.616, 2.463, 21.824], [2.073, 7.815, 24.04], [3.788, 5.838, 17.287], [9.081, 9.824, 18.994], [0.336, 0.85, 21.65], [9.08, 6.909, 22.234], [9.07, 9.479, 22.914], [1.846, 7.432, 20.189], [7.39, 8.703, 20.648], [2.48, 4.414, 19.638], [2.329, 4.863, 18.028], [5.558, 4.36, 14.052], [3.804, 5.956, 13.536], [5.144, 9.44, 19.951], [0.54, 1.096, 17.836], [4.871, 6.626, 17.185], [9.018, 4.464, 18.647], [6.743, 9.769, 17.843], [7.699, 8.15, 15.411], [5.615, 7.468, 13.525], [1.131, 8.374, 12.003], [0.84, 9.001, 15.253], [3.325, 3.744, 13.41], [2.063, 1.978, 14.8], [7.82, 1.858, 17.793], [8.031, 1.832, 15.86], [6.319, 2.682, 16.095], [8.529, 0.147, 15.881], [6.785, 6.772, 14.894], [4.25, 4.69, 13.663], [2.108, 8.061, 12.845], [4.316, 7.18, 13.236], [7.276, 5.612, 16.188], [1.058, 3.653, 17.402]]}, "run_times": ["melt and quench of 2 cells with the learned potential PET-MAD, 64 runs (170 atoms): 2,168 to 5,358 s each on 4 vCPUs (AMD EPYC, Intel Xeon).", "r²SCAN relaxation, 128 runs (170 atoms): 112 to 1,341 s each on 16 vCPUs (AMD EPYC, Intel Xeon).", "HSE06 single point, 4 runs (170 atoms): 652 to 922 s each on 16 vCPUs (AMD EPYC, Intel Xeon)."]}